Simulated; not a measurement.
{"formula": "MgVN2", "space_group": "P2/c", "property": "band gap and magnetic moments under pressure", "method": {"name": "r²SCAN, from cells of slightly less and more volume with the shape and atoms relaxed, at 0 K", "program": "dft", "known_error": "In our tests of r²SCAN on nine mostly stiff crystals without moments, the gap's dE/d ln V was on average 1.0 eV from the measured one and its dE/dP 7 meV per GPa, though a soft crystal's error per GPa can be many times that, and those tests say nothing of a magnet's slopes."}, "notes": ["The remaining notes are on the crystal's structure and ground state.", "r²SCAN can choose the wrong magnetic order, or give one to a crystal that really has none."], "caution": "The crystal's structure or ground state is in some doubt; see the notes after the results.", "values": {"gap_slope_with_pressure_meV_per_GPa": -29.6, "gap_slope_with_log_volume_eV": 5.7, "least_direct_gap_slope_with_log_volume_eV": 3.39, "log_moment_slope_with_log_volume": 1.15, "hydrostatic_bulk_modulus_GPa": 192}, "structure": {"cell": {"a": 5.277, "b": 2.952, "c": 5.102, "beta": 109.02}, "sites": [["Mg", "2e", 0, 0.2342, 0.25], ["V", "2f", 0.5, 0.6773, 0.25], ["N", "4g", 0.2683, 0.2615, 0.0075]], "relaxed_in": "r²SCAN", "starting_structure": "a calculated one from the Alexandria database"}, "ground_state": {"method": "r²SCAN", "program": "dft", "energy_above_hull_meV_per_atom": 28, "band_gap_eV": 0.15, "magnetic_order": "antiferromagnetic"}, "notes_on_the_results": {"notes": ["With 1% less and more volume (steps of 0.01 in ln V), and the shape and atoms relaxed, in the same magnetic order, the pressure changes by +1.97 and −1.88 GPa, which is a bulk modulus of 192 GPa. Each 1% of volume changes a by 0.29%, b by 0.38% and c by 0.33%, and the angles too.", "The r²SCAN gap changes by −58 meV when squeezed and by +56 meV when stretched, so dE/d ln V is 5.70 eV and dE/dP is −29.6 meV per GPa.", "The least direct gap changes by −35 meV when squeezed and by +33 meV when stretched, so its dE/d ln V is 3.39 eV and its dE/dP is −17.6 meV per GPa.", "The integral of the spin density's size, which is 0.28 μB per atom, changes by −1.17% when squeezed and by +1.14% when stretched, so d ln m/d ln V is 1.15.", "The remaining notes are on the crystal's structure and ground state.", "The crystal's relaxation began in space group R-3m with 4 atoms in the primitive cell, and didn't keep that symmetry.", "The pattern of the opposed spins is in doubt, since the order that was lowest in rougher runs seems to lack a change of structure by which the ground state gained.", "Against the structure on which the magnetic orders were first compared, the lowest one's relaxation shifts atoms by up to 0.21 Å.", "Calculated moments can open a gap as narrow as this crystal's in one that is really a metal, as r²SCAN's do in TaSe₂, though a real gap may also be wider."]}, "run_times": {"this_property": ["r²SCAN relaxation in a fixed cell, 7 runs (16 atoms, 280 k-points, spin-polarised): from 14 s (1 step) to 36 s (5 steps) on 16 vCPUs, summing to 2.8 min.", "r²SCAN single point with band energies, 3 runs (16 atoms, 280 k-points, spin-polarised): from 30 s to 35 s (both of those: bands at 260 k-points) on 16 vCPUs (Intel Xeon), summing to 99 s.", "Together these used 71 vCPU-minutes."]}}